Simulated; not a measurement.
{"formula": "K2PbSc2O6", "space_group": "C2/m", "property": "band gap", "method": {"name": "HSE06, without phonons or spin–orbit coupling, but for the values that name the coupling", "program": "dft", "known_error": "In our tests on 150 semiconductors to which it gave 1 to 4 eV, HSE06 missed the measured gap by 0.3 eV on average, and was up to about 1 eV too narrow in ionic ones."}, "notes": ["The change that spin–orbit coupling makes to the gap is from HSE06 made self-consistent with it.", "Coordinates of k are in the reciprocal axes of the conventional cell."], "structure": {"cell": {"a": 5.591, "b": 9.716, "c": 6.55, "beta": 106.59}, "sites": [["K", "4g", 0, 0.1676, 0], ["Pb", "2c", 0, 0, 0.5], ["Sc", "4h", 0, 0.3338, 0.5], ["O", "4i", 0.2781, 0, 0.3265], ["O", "8j", 0.2267, 0.1734, 0.674]], "relaxed_in": "r²SCAN", "starting_structure": "a calculated one from the Alexandria database"}, "values": {"band_gap_eV": 3.84, "gap_type": "indirect", "valence_top_at": "zone-boundary point k = (0.5, 0.5, −0.5)", "conduction_bottom_at": "Γ", "least_direct_gap_eV": 3.93, "least_direct_gap_at": "Γ", "band_gap_with_spin_orbit_eV": 3.85, "least_direct_gap_with_spin_orbit_eV": 3.93}, "ground_state": {"method": "r²SCAN", "program": "dft", "energy_above_hull_meV_per_atom": 34, "band_gap_eV": 2.91, "band_gap_with_spin_orbit_eV": 2.92, "magnetic_order": "none"}, "run_times": {"this_property": ["HSE06 single point with band energies, 2 runs (11 atoms): 9 s (3×3×3 k-mesh, bands at 1 k-point) and 49 s (4×4×4 k-mesh, bands at 2 k-points) on 16 vCPUs (Intel Xeon).", "HSE06+SOC single point with band energies (11 atoms, 3×3×3 k-mesh, bands at 1 k-point): 1.8 min on 16 vCPUs (Intel Xeon).", "Together these used 45 vCPU-minutes."]}}